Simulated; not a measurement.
{"film": "amorphous Ga–Zn oxide (Ga:Zn = 1:1)", "defect": "one H in an oxygen vacancy", "series": "Single H atoms in oxygen vacancies in amorphous Ga–Zn oxide (Ga:Zn = 1:1), from site to site", "method": "Plane-wave PAW DFT in our DFT code, at the one k-point (¼, ¼, ¼) and at the film's own fixed lattice. r²SCAN found the structures, with the middle of a smooth cutoff at 330 eV in the searches and then at 540 eV. HSE06, DD-PBE0 and HISS are single points at those structures, at 510 eV. DD-PBE0 has 1/ε∞ = 0.306 of exact exchange, by the film's calculated ε∞, and HISS is a double range-separated hybrid. An even number of electrons was relaxed without spin, and then tested for a lower magnetic state in r²SCAN, but in the hybrids only at saddles with a narrow gap. \"HSE06, relaxed\" is no single point, but has each structure converged again in HSE06. At each charge DFT relaxed starting structures about the site, and for a full shell that stayed there a learned potential proposed more. The lowest form at the site was taken, which needn't be the lowest in the cell. Where hops were searched, it then settled, step by step, into any lower minimum that it reaches with its electrons kept, either over less than 0.2 eV or, if that minimum is no hop away, by a way no higher than its lowest hop. Values are for the settled form unless they say otherwise. Only forms with the H on metal were searched, and a hydroxyl beside trapped electrons may lie lower. Further electrons count as the defect's if a metal within 4.2 Å of the H has a good share of them, so their trap may be a new bond beside it. Some starts at −1 moved metals or an O by 1 to 3 Å to make room for one, and how fast such a form arises is unknown. The learned potential followed up only the first round of those starts, and only where that gave a new or lower form. A formation energy has the Fermi level at the conduction edge, counts O from ½O₂ and H from ½H₂ at rest, and has Kumagai and Oba's correction for a charge's images. A level (q/q′) is the Fermi level at which those charges tie. Levels are counted from the same method's conduction edge in the perfect cell, with its atoms at rest, so a negative one is in the gap and a positive one in the band. That edge is at Γ, from a 2×2×2 mesh. Electrons that spread over more than a quarter of the atoms are the band's, and give no value. Atoms' shares and charges, lengths and harmonic wavenumbers are r²SCAN's. A free energy adds the ideal gas and three modes for each atom that comes or goes, and no other change in the film's vibrations or edges. To see whether the glass itself had relaxed, each full shell's form was undone, with any missing O put back in the best of up to 25 holes. A form one hop away wasn't, and may include such a gain. It's the end of one of the lowest few hops, and others may end lower. In, Ga and Zn count as bonded to O within 2.65, 2.35 and 2.5 Å, and to H within 2.45, 2.2 and 2.25. A bond to O is broken or made if it passes that by 0.15 Å on both sides. Coordinates are in Å from the O, the vacant site, the H or the middle of two H.", "film's_making": "The film is modelled by 8 cubic, periodic and stoichiometric cells of 162 atoms, with no surface and no hydrogen of their own. A learned potential cooled each from a melt, at 10 K/ps from 1,900 to 700 K, at no pressure. r²SCAN relaxed the cells to zero pressure, though a cube keeps a shear stress of about 1 GPa, and aged them: it put a vacancy (neutral, and +2) or a proton at each O, or a hydride beside each metal atom, relaxed, undid that and relaxed again, and kept any form that was over 0.04 eV lower with no O–O or metal–metal bond. A wider search can still find lower ones. A sputtered or ALD film isn't made so, and its structure may differ.", "known_errors": "At 34 sites r²SCAN's search was repeated with twice the effort and another seed. Of their 60 forms, 49 kept their energy within 0.05 eV. Seven came out lower, by up to 0.4 eV (about 30% of r²SCAN's gap), and four higher, by up to 0.75. Forms in five compositions were relaxed again in cells eight times as large, in r²SCAN at the lower cutoff and with no new search. Some bare vacancies then gave their electrons to the band, and fell by 0.4 to 1.5 eV (30% of r²SCAN's gap or more), so the small cell can hold forms that a film wouldn't. They were all three neutral ones whose filled level lay within 0.3 eV of the conduction edge, three of 13 from there to 0.7, and seven of nine at +1 within 0.6, but none of 13 deeper forms. With electrons kept at the defect, 39 levels moved by 0.05 eV (root mean square; 4% of that gap), and 81 formation energies by 0.06, but 20 others, in which more than five atoms move over 0.5 Å, by 0.18 (15%). At the same structures, 16 r²SCAN levels differed in VASP by 0.04 eV, and 40 formation energies by 0.07 (root mean squares; 3 and 5% of the gap). From each method's conduction edge, 29 levels lay on average 0.57 eV higher in r²SCAN than in the RPA with G₀W₀'s edge, and 0.40 higher in HSE06 (19 and 14% of G₀W₀'s gap). DD-PBE0's and HISS's differed from the RPA's by 2 and 5% of it (root mean squares), though their gaps are 17% wider. Those tests were made before starts that rearrange the film were added at −1. With about twice the starts, that form's energy then stayed within 0.05 eV at 11 of 16 sites, fell at two, by up to 0.7 eV (about half of r²SCAN's gap), and rose at three, by up to 0.5. In cells eight times as large, 20 forms with two electrons trapped beside one H were relaxed again too. Five of the nine whose filled level lay over r²SCAN's conduction edge or within 0.3 eV of it gave them to the band, but none of 11 deeper ones. With their electrons kept, their levels moved by 0.05 eV (root mean square; 3% of r²SCAN's gap). ", "lab_check": "We found no measured thermodynamic level or formation energy of this defect in an amorphous film, so those and their trends with composition are unchecked. In crystalline ZnO, r²SCAN makes H on an O site a shallow donor, as is observed. Five of hydrogen's harmonic wavenumbers in crystalline ZnO and In₂O₃ were 5.3% from measured ones in r²SCAN (root mean square, with the stretches' anharmonicity taken out), which just misses our bar of 5%. This defect's two were 8% low and 5% high. HSE06's gap of amorphous InGaZnO₄ is 21% under measured ones, and DD-PBE0's and HISS's are 8 to 9% over.", "cell": {"atoms": "Ga36 Zn36 O90", "side_Å": 12.65, "film's_density_g/cm³": 5.17}, "site": "cell 8, site 152 (Ga2Zn), an O that was chosen at random, apart from its cell's others", "that_O_in_the_perfect_film": {"its_metals_(and_how_many_O_each_has)": "Ga at 1.84 Å (4 O), Ga at 1.86 Å (4 O), Zn at 1.94 Å (4 O)", "Bader_charge_e": -1.32, "electron's_potential_energy_over_the_mean_at_O_eV": 0.06, "atoms_within_3.5_Å_xyz": "O 0.00 0.00 0.00; Ga -1.59 0.90 0.18; Ga 0.68 -0.45 -1.67; Zn 1.25 -0.47 1.41; O 2.58 0.74 0.80; O 1.65 -1.93 -1.31; O -1.89 1.64 -1.47; O -2.81 -0.30 0.74; O 1.72 1.00 -2.22; Zn 2.17 1.99 -0.59; O -1.56 2.20 1.48; O -0.55 -0.86 -2.98; O 1.59 -2.54 1.38; O 0.58 3.22 -0.39; O -0.81 -3.09 -0.89; Zn -2.16 0.10 -2.56; Ga 0.88 -3.34 -0.22"}, "cell's_gap_eV": {"r²SCAN": 1.34, "HSE06": 2.56, "DD-PBE0": 3.82, "HISS": 3.46, "HSE06, relaxed": 2.6}, "calculated_static_permittivity_in_the_correction": 10.8, "charges": [{"charge": "+1", "starting_structures": "28", "hydrogen_is": "H on metal", "hydrogen": [{"nearest_O_Å": 2.683, "its_metals": "Ga at 1.60 Å (3 O), Zn at 1.73 Å (3 O)", "Bader_charge_e": -0.42}], "from_the_chosen_site_Å": 1.28, "film's_change": {"furthest_move": "O by 1.37 Å", "move_over_0.5_Å": "2 O, 2 Zn and 1 Ga", "bonds_broken": "2 Zn–O", "bonds_made": "1 Ga–O and 2 Zn–O"}, "atoms_within_3.5_Å_xyz": "H 0.00 0.00 0.00; Ga -1.23 0.78 -0.66; Zn 1.27 0.78 0.88; O 1.17 -0.50 2.36; O -0.71 0.99 -2.46; O -2.76 -0.11 -0.65; O 2.64 0.97 -0.42; O -1.49 2.44 0.05; O 1.74 -2.51 0.15; O 1.01 2.71 1.37; Ga 1.21 -2.34 1.87; Ga 0.71 -0.16 -3.15; O 1.68 -1.49 -2.48; Ga 0.96 -3.01 -1.46; Zn -0.69 -0.83 3.31; Ga 0.02 3.49 0.05", "H's_wavenumbers_cm⁻¹": [1855, 995, 576], "formation_energy_eV": {"r²SCAN": 3.47, "HSE06": 3.67, "DD-PBE0": 4.24, "HISS": 4.27, "HSE06, relaxed": 3.69}, "of_which_the_images'_correction_in_r²SCAN_eV": 0.15, "a_lower_form_one_hop_away": {"hop": "from H on metal to a hydroxyl", "barrier_in_r²SCAN_eV": 1.4, "formation_energy_eV": {"r²SCAN": 3.13, "HSE06": 3.27, "DD-PBE0": 3.9, "HISS": 4.09, "HSE06, relaxed": 3.28}}, "to_add_for_a_free_energy_eV": {"for its O, against 0.2 bar of O₂": {"100 °C": -0.4}, "for its H, against 0.05 bar of H₂": {"100 °C": 0.33}, "note": "Those two gases can't be in equilibrium together. In H₂, water sets a far lower potential for O, which wasn't calculated."}}, {"charge": "0", "starting_structures": "11, of which 3 gave electrons to the conduction band", "hydrogen_is": "H on metal", "hydrogen": [{"nearest_O_Å": 2.617, "its_metals": "Ga at 1.64 Å (3 O), Ga at 1.80 Å (3 O)", "Bader_charge_e": -0.43}], "trapped_electrons": {"of_the_highest_filled_level": "Zn with 3 O has 21% (and gains 0.29 e), Ga with 3 O has 14% (and gains 0.35 e), Ga with 3 O has 5% (and gains 0.18 e)", "closest_of_those_metals": "Zn–Ga at 2.86 Å, against 3.38 in the perfect film"}, "from_the_chosen_site_Å": 0.33, "film's_change": {"furthest_move": "Zn by 1.25 Å", "move_over_0.5_Å": "1 Zn and 1 O", "bonds_broken": "1 Zn–O", "bonds_made": "1 Zn–O"}, "trapped_electrons'_Kohn–Sham_level_eV": {"r²SCAN": 0.0, "HSE06": -0.5, "DD-PBE0": -1.56, "HISS": -1.0, "HSE06, relaxed": -0.66}, "formation_energy_eV": {"r²SCAN": 4.79, "HSE06": 4.76, "DD-PBE0": 4.86, "HISS": 5.12, "HSE06, relaxed": 4.76}}, {"charge": "−1", "starting_structures": "60, of which 22 gave electrons to the conduction band, 2 went to another place or bonding and 2 trapped their charge elsewhere in the film", "hydrogen_is": "H on metal", "hydrogen": [{"nearest_O_Å": 2.641, "its_metals": "Ga at 1.59 Å (3 O), Ga at 2.14 Å (2 O)", "Bader_charge_e": -0.45}], "trapped_electrons": {"of_the_highest_filled_level": "Ga with 2 O has 26% (and gains 0.90 e), Zn with 3 O has 18% (and gains 0.35 e)", "closest_of_those_metals": "Ga–Zn at 2.35 Å, against 3.38 in the perfect film"}, "from_the_chosen_site_Å": 0.83, "film's_change": {"furthest_move": "Ga by 1.29 Å", "move_over_0.5_Å": "1 Ga, 2 Zn and 2 O", "bonds_broken": "1 Ga–O and 2 Zn–O", "bonds_made": "1 Ga–O and 2 Zn–O"}, "atoms_within_3.5_Å_xyz": "H 0.00 0.00 0.00; Ga 0.98 -0.64 -1.06; Ga -0.83 0.03 1.98; Zn -1.83 -0.17 -1.74; O -0.26 -1.09 -2.39; O 2.20 0.69 -1.56; O -2.40 -0.67 1.47; O 1.92 -2.15 -0.69; O -1.28 1.88 1.96; Zn 2.58 1.68 0.08; Zn 1.39 0.15 2.74; O -2.33 1.60 -1.31; O 1.12 2.93 0.47; O 2.86 0.45 1.55; O -0.45 -3.30 -0.14", "H's_wavenumbers_cm⁻¹": [1798, 651, 608], "trapped_electrons'_Kohn–Sham_level_eV": {"r²SCAN": -0.86, "HSE06": -1.63, "DD-PBE0": -2.75, "HISS": -2.25, "HSE06, relaxed": -1.65}, "formation_energy_eV": {"r²SCAN": 4.71, "HSE06": 4.4, "DD-PBE0": 3.97, "HISS": 4.42, "HSE06, relaxed": 4.37}, "of_which_the_images'_correction_in_r²SCAN_eV": 0.11, "to_add_for_a_free_energy_eV": {"for its O, against 0.2 bar of O₂": {"100 °C": -0.4}, "for its H, against 0.05 bar of H₂": {"100 °C": 0.3}, "note": "Those two gases can't be in equilibrium together. In H₂, water sets a far lower potential for O, which wasn't calculated."}}], "level_(+1/−1)_from_the_conduction_edge_eV": {"r²SCAN": 0.62, "HSE06": 0.36, "DD-PBE0": -0.13, "HISS": 0.08, "HSE06, relaxed": 0.34}, "that_level_with_the_lower_forms_one_hop_away_eV": {"r²SCAN": 0.79, "HSE06": 0.57, "DD-PBE0": 0.04, "HISS": 0.17, "HSE06, relaxed": 0.55}, "stable_charge_at_the_conduction_edge,_before_any_hop": {"r²SCAN": "+1", "HSE06": "+1", "DD-PBE0": "−1", "HISS": "+1", "HSE06, relaxed": "+1"}, "those_methods_agree_on_it": false, "formation_energy_of_this_site's_vacancy_with_no_H,_before_any_settling_elsewhere,_by_charge_eV": {"+2": {"r²SCAN": 4.21, "HSE06": 4.58, "DD-PBE0": 5.71, "HISS": 5.63, "HSE06, relaxed": 4.6}, "0": {"r²SCAN": 3.55, "HSE06": 3.42, "DD-PBE0": 3.54, "HISS": 3.86, "HSE06, relaxed": 3.42}}, "energy_of_filling_it_from_H₂,_for_each_H,_with_electrons_at_the_conduction_edge_eV": {"from charge 0 to +1": {"r²SCAN": -0.08, "HSE06": 0.25, "DD-PBE0": 0.7, "HISS": 0.41, "HSE06, relaxed": 0.27}, "from charge +2 to +1": {"r²SCAN": -0.74, "HSE06": -0.91, "DD-PBE0": -1.47, "HISS": -1.36, "HSE06, relaxed": -0.91}}, "notes": ["At charge 0, in r²SCAN and HSE06, the highest filled level lies over the conduction edge or within 0.6 eV of it, so in a larger cell the band may take its electrons.", "In DD-PBE0, the other charge is the stable one after that hop."], "note_on_the_runs": "A run of rough relaxations has up to four, with the time of all and the steps of the longest.", "run_times": ["rough r²SCAN relaxations of a search, in our DFT code, 58 runs (162 atoms): 56 to 2,192 s each on 4 vCPUs (AMD EPYC, Intel Xeon).", "relaxations with a learned potential, and not DFT, 2 runs (162 atoms): 7 to 8 s each on one shared H100.", "r²SCAN relaxation and single point, in our DFT code, 6 runs (162 atoms): 179 to 576 s each on 8 vCPUs (AMD EPYC, Intel Xeon).", "single points in HSE06, DD-PBE0, HISS, with the search for lower states, in our DFT code, 4 runs (162 atoms): 40 to 159 s each on one H100.", "HSE06 relaxation and single point, in our DFT code, 4 runs (162 atoms): 22 to 63 s each on one H100.", "r²SCAN force constants by finite differences, in our DFT code, 3 runs (162 atoms): 182 to 449 s each on 8 vCPUs (AMD EPYC, Intel Xeon).", "the molecule O₂ in each method, in our DFT code (2 atoms): 79 s on one H200.", "the molecule H₂ in each method, in our DFT code (2 atoms): 50 s on one H200.", "single points in r²SCAN, HSE06, DD-PBE0, HISS, with the search for lower states, in our DFT code (162 atoms): 129 s on one H100.", "single points in HSE06, with the search for lower states, in our DFT code (162 atoms): 43 s on one H100."]}